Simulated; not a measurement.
{"formula": "Sr2NiPd4Ge3", "space_group": "P-4m2", "property": "Bader charges", "method": {"name": "r²SCAN, with Bader's analysis of the density", "program": "our DFT code", "known_error": "In our tests on over 100 crystals, our DFT code's and VASP's mean charges of an element differed by 0.01 e in the median, and by about 0.3 e at most, in perchlorates, where our DFT code's match a calculation with all the electrons."}, "notes": ["Sites are numbered by element in the order of the structure's list, and are given only where an element's atoms differ by 0.05 e or more.", "A Bader charge is not an oxidation state: in a salt it's usually smaller, and in an alloy it also counts how the atoms share the space.", "Our own script averages the atoms' charges, and gives any maximum of the density on a bond between two like atoms of a non-metal or metalloid to those atoms.", "Electrons between the atoms, as in an electride, count as an atom's unless the density has a maximum there.", "The remaining notes are on the crystal's structure and ground state.", "r²SCAN can give a metal moments that are too large, or that the real one lacks, and can choose the wrong order."], "caution": "The crystal's structure or ground state is in some doubt; see the notes after the results.", "values": {"mean_charges_e": {"Sr": 1.41, "Ni": -0.01, "Pd": -0.68, "Ge": -0.03}, "charges_of_unlike_sites_e": {"Pd1": -0.57, "Pd2": -0.56, "Pd3": -0.79}, "mean_basin_volumes_Å3": {"Sr": 17.9, "Ni": 15.3, "Pd": 21.3, "Ge": 18.7}}, "structure": {"cell": {"a": 4.342, "c": 10.202}, "sites": [["Sr", "2g", 0, 0.5, 0.243], ["Ni", "1a", 0, 0, 0], ["Pd", "1c", 0.5, 0.5, 0.5], ["Pd", "1d", 0, 0, 0.5], ["Pd", "2g", 0, 0.5, 0.8735], ["Ge", "1b", 0.5, 0.5, 0], ["Ge", "2g", 0, 0.5, 0.6269]], "relaxed_in": "r²SCAN", "starting_structure": "a calculated one from the Alexandria database"}, "ground_state": {"method": "r²SCAN", "program": "our DFT code", "energy_above_hull_meV_per_atom": 77, "magnetic_order": "antiferromagnetic"}, "notes_on_the_results": {"notes": ["The remaining notes are on the crystal's structure and ground state.", "In its magnetic order, a distortion shifts atoms by up to 0.02 Å, which is averaged out in the structure that is given."]}, "run_times": {"this_property": ["Our DFT code, r²SCAN single point with Bader charges (20 atoms, 256 k-points, spin-polarised): 1.7 min on 16 vCPUs (AMD EPYC)."]}}